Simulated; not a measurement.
{"step": "CC(O)O* → CO2* + C*", "face": "Ru(0001)", "about": "Part of a network of reactions for the thermal atomic layer deposition of Ru on itself. The slab was cut from the crystal at rev-vdW-DF2's lattice (a = 2.711, c = 4.276 Å), and is 6.4 Å thick, with its lowest 50% of atoms held. In rev-vdW-DF2's tests of this slab with Cl, CO and an adatom, a finer k-mesh than the energies' moved an energy of adsorption by up to 0.01 eV (0.5%), a wider cell (where the site was the same) by 0.01 eV (0.6%), and more held layers by 0.07 eV (3.3%), where the percentages are of those energies' mean size.", "method": "Plane-wave PAW DFT in our DFT code. rev-vdW-DF2 made the structures and vibrations, from starts that learned potentials proposed, and r²SCAN+rVV10, optB88-vdW and RPBE are single points on those structures. optB88-vdW is close kin to rev-vdW-DF2, so their agreement shows little, and RPBE has no dispersion, so it binds large fragments too weakly. A star marks what is adsorbed. Each fragment is alone in its cell on a clean face, where a film that grows is crowded and rough. Energies are electronic, with no zero-point energy unless they say so. The slab is Ru64, with its lowest 32 atoms held, in a cell of 1.02 nm² by 22.5 Å, with a dipole correction. Its k-mesh is 2×2 shifted for structures and 3×3 shifted for energies, which are extrapolated from a Gaussian smearing of 0.2 eV. Each energy had a search for lower electronic states. rev-vdW-DF2's also tested for a magnet, and the other methods have spin only where it found one. Wavenumbers are with the slab held still, so by the reduced mass the stretch of a bond to one of its atoms is too low, by up to about half where that atom is much the lighter. Reactants and products are each at their lowest found, and apart, from runs that aren't among those timed here. Atoms count as bonded within 1.22 times the sum of their covalent radii plus 0.1 Å, and hollows of different stacking aren't told apart.", "search": "The learned potential PET-MAD began 18 scans and 40 guesses with the bonds half made, and refined the lowest, which it also tried at 24 other places. Another learned potential climbed from 32 copies of the lowest tops. DFT tried 2 of the lowest paths, and a lower one may exist. Moves between sites and conformers are taken to be faster than the step. One calculator jumped between all these structures, which is the likely cause of any warning on its trajectory's energy.", "known_errors": ["Against 15 barriers of small molecules on Ru, Rh, Ir and NiAl, derived from measurements (three are those of functionals that match molecular beams, one of them RPBE), the mean absolute error was 0.41 eV (46% of the mean size) in rev-vdW-DF2, 0.50 (55%) in r²SCAN+rVV10, 0.35 (39%) in optB88-vdW and 0.16 (18%) in RPBE. On average rev-vdW-DF2 put the 7 from the gas 0.56 eV (77%) too low, the 5 splittings on the surface 0.29 eV (31%) too low and the 3 recombinations 0.28 eV (22%) too high. In rev-vdW-DF2, 29 differences between them of over 0.2 eV (0.87 on average) were 58% off, and 86% had the right sign. So rev-vdW-DF2 missed our pass mark (0.2 eV and 25%, with differences under 50% off and 85% right in sign). RPBE met it. Trends between faces are barely tested. No measured case had a halogen, a precursor or a large ligand, or was on Mo or a silicide.", "No measured case had B, Si, P, a bare cluster or a C–C scission, and the error in an energy of formation grows with each atom.", "A random 162 steps were searched again on PET-MAD alone, about three times as hard and from another seed. In rev-vdW-DF2 its top was over 0.1 eV lower (about 14% of a typical barrier) in 24, and that much higher in 11. Only 10 of the lower ones were converged saddles that lead to the products, and those were at most 0.5 eV lower.", "As a test of the program alone, VASP made r²SCAN+rVV10 single points on the same structures for 1099 steps of smaller fragments without spin. Its barriers differed from our DFT code's by a mean 0.004 eV (0.6% of their mean size), and by at most 0.03."], "outcome": "The top is a saddle that was converged on DFT's forces, with a negative curvature along its mode. DFT relaxations from its two sides gave the structures before and after it. Those could stop at 0.05 eV/Å, so either may be a shelf and no true minimum.", "top_above_the_reactants_eV": {"rev-vdW-DF2": 0.46, "r²SCAN+rVV10": 0.46, "optB88-vdW": 0.45, "RPBE": 0.49, "range": "0.04 eV, 9% of their mean size (0.01 eV without RPBE)"}, "reaction_energy_eV": {"rev-vdW-DF2": -0.34, "r²SCAN+rVV10": -0.5, "optB88-vdW": -0.28, "RPBE": -0.05, "range": "0.45 eV, 154% of their mean size (0.22 eV without RPBE)", "signs": "agree"}, "rates": {"about": "By transition-state theory, at kT/h over the highest in free energy of the top and the two sides, with no tunnelling, diffusion or count of equivalent paths. Where two fragments meet, a constant is per site, and is to be multiplied by both coverages. The adsorbate's atoms vibrate harmonically on a rigid slab, with imaginary modes and those under 50 cm⁻¹ raised to that, which understates the entropy of what is loosely bound.", "°C": [200, 300, 400], "forward": {"rev-vdW-DF2_zero_point_change_to_the_top_eV": -0.05, "rev-vdW-DF2_prefactor_over_the_top_at_300_°C_per_s": "1.4e+13", "log10_rate_constant_per_s": {"rev-vdW-DF2": [8.6, 9.5, 10.1], "r²SCAN+rVV10": [8.7, 9.5, 10.1], "optB88-vdW": [8.8, 9.6, 10.2], "RPBE": [8.4, 9.3, 9.9], "range": [0.4, 0.3, 0.3], "range_without_RPBE": [0.2, 0.1, 0.1]}}, "backward": {"rev-vdW-DF2_zero_point_change_to_the_top_eV": 0.0, "rev-vdW-DF2_prefactor_over_the_top_at_300_°C_per_s": "3.3e+13", "log10_rate_constant_per_s": {"rev-vdW-DF2": [4.9, 6.4, 7.5], "r²SCAN+rVV10": [3.2, 5.1, 6.3], "optB88-vdW": [5.6, 7.0, 8.0], "RPBE": [7.7, 8.7, 9.5], "range": [4.5, 3.6, 3.2], "range_without_RPBE": [2.4, 1.9, 1.7]}}}, "in_rev-vdW-DF2": {"apart": {"CC(O)O*": "C to 3 Ru; O to 1 Ru", "C*": "C to 3 Ru", "CO2*": "O to 1 Ru (×2); C to 3 Ru"}, "along_the_path": {"before": {"eV_against_the_top_on_the_structures_mesh": -0.29, "parting_C1–C2_Å": 1.54, "bonded": "C to 3 Ru; O to 1 Ru"}, "top": {"eV_against_the_top_on_the_structures_mesh": 0.0, "parting_C1–C2_Å": 2.03, "bonded": "C to 3 Ru; O to 1 Ru"}, "after": {"eV_against_the_top_on_the_structures_mesh": -0.49, "parting_C1–C2_Å": 3.25, "bonded": "C to 3 Ru"}}, "at_the_top": {"bonds_to_the_slab_Å": {"C1–Ru(s)": [1.95, 1.95, 1.98], "O4–Ru(s)": [2.19]}, "own_bonds_Å": {"C2–O3": 1.18, "C2–O4": 1.24}, "bader_charge_e": -0.91, "bader_charges_e": {"C1": -0.64, "C2": 1.91, "O3": -1.06, "O4": -1.12}, "work_function_eV": {"clean": 5.3, "with_it": 5.72}, "d_band_centre_of_the_bonded_atoms_when_clean_eV": -1.46, "largest_move_of_a_slab_atom_Å": 0.12, "wavenumbers_cm-1": "307i 24 116 128 241 356 480 544 562 637 1148 1947", "structure_Å": "C1 0.00 0.00 1.08; C2 1.14 0.66 2.62; O3 0.60 0.35 3.62; O4 2.14 1.24 2.17; Ru(s) -0.10 1.64 0.03; Ru(s) 1.37 -0.90 0.03; Ru(s) -1.49 -0.86 0.09; Ru(s) 2.64 1.53 0.05"}}, "run_times": ["a search for a fragment's poses with the learned potential PET-MAD (68 atoms): 413 s on 16 vCPUs (AMD EPYC).", "a search for a step's saddles with the learned potential PET-MAD (68 atoms): 488 s on 16 vCPUs (Intel Xeon).", "rev-vdW-DF2 search for a saddle and its ends in our DFT code, with the learned potential PET-MAD choosing the steps (68 atoms): 723 s on 16 vCPUs (Intel Xeon).", "rev-vdW-DF2 relaxation of a slab in our DFT code (64 atoms): 29 s on 16 vCPUs (AMD EPYC).", "rev-vdW-DF2 single point on a slab in our DFT code, with a search for lower electronic states, 3 runs (64 to 68 atoms): 16 to 310 s each on 16 vCPUs (AMD EPYC).", "r²SCAN+rVV10 single point on a slab in our DFT code, with a search for lower electronic states, 2 runs (64 to 68 atoms): 130 to 144 s each on 16 vCPUs (AMD EPYC).", "optB88-vdW single point on a slab in our DFT code, with a search for lower electronic states, 2 runs (64 to 68 atoms): 32 to 105 s each on 16 vCPUs (AMD EPYC, Intel Xeon).", "RPBE single point on a slab in our DFT code, with a search for lower electronic states, 2 runs (64 to 68 atoms): 24 to 48 s each on 16 vCPUs (AMD EPYC, Intel Xeon).", "searches for saddles and their ends with a learned potential, and not DFT (68 atoms): 18 s on one shared H100.", "rev-vdW-DF2 force constants of an adsorbate by finite differences in our DFT code (68 atoms): 439 s on 16 vCPUs (Intel Xeon)."]}